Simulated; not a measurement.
{"formula": "MnPt3Cu", "space_group": "Cmcm", "property": "magnetic moments under pressure", "method": {"name": "r²SCAN, from cells of slightly less and more volume with the shape and atoms relaxed, at 0 K", "program": "dft", "known_error": "In our tests of r²SCAN on three strongly magnetic metals, the net moment's fall with pressure was within 12% of the measured one in two of them, but three times too small in YFe₂, and in 29 crystals whose d ln m/d ln V was 1 or more, another meta-GGA found no magnetic order in half, and typically differed by a factor of two in the rest."}, "notes": ["The values leave out spin–orbit coupling.", "The remaining notes are on the crystal's structure and ground state.", "r²SCAN can give a metal moments that are too large, or that the real one lacks, and can choose the wrong order."], "caution": "The crystal's structure or ground state is in some doubt; see the notes after the results.", "values": {"log_moment_slope_with_log_volume": 0.52, "hydrostatic_bulk_modulus_GPa": 207}, "structure": {"cell": {"a": 3.909, "b": 18.75, "c": 3.899}, "sites": [["Mn", "4c", 0, 0.1519, 0.25], ["Pt", "4c", 0, 0.5544, 0.25], ["Pt", "4c", 0, 0.7499, 0.25], ["Pt", "4c", 0, 0.9442, 0.25], ["Cu", "4c", 0, 0.3484, 0.25]], "relaxed_in": "r²SCAN", "starting_structure": "a calculated one from the Alexandria database"}, "ground_state": {"method": "r²SCAN", "program": "dft", "energy_above_hull_meV_per_atom": 32, "magnetic_order": "antiferromagnetic"}, "notes_on_the_results": {"notes": ["With 2% less and more volume (steps of 0.02 in ln V), and the shape and atoms relaxed, in the same magnetic order, the pressure changes by +4.35 and −3.92 GPa, which is a bulk modulus of 207 GPa. Each 1% of volume changes a by 0.29%, b by 0.42% and c by 0.29%.", "The integral of the spin density's size, which is 0.91 μB per atom, changes by −1.08% when squeezed and by +1.02% when stretched, so d ln m/d ln V is 0.52.", "The remaining notes are on the crystal's structure and ground state.", "A non-collinear magnetic order, of which none was calculated, is likely to be lower."]}, "run_times": {"this_property": ["r²SCAN relaxation in a fixed cell, 7 runs (20 atoms, 320 k-points, spin-polarised): from 52 s to 1.9 min (both of those: 3 steps) on 16 vCPUs (Intel Xeon), summing to 10 min."]}}